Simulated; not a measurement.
{"formula": "ErNiSi3", "space_group": "Cmmm", "property": "phonon spectrum", "method": {"name": "harmonic phonons by finite displacements in r²SCAN", "program": "Our DFT code for the forces and phonopy 4.13 for the interpolation, with our own scripts for the force constants and sums", "known_error": "In our tests on crystals that r²SCAN makes metals without moments, the entropy at 298 K was typically 2% from the measured one and at worst 13% too low (13 crystals), the highest optical frequency at Γ, without any longitudinal shift, typically 4% and at worst 14% (14), and the zone's boundary wasn't tested."}, "notes": ["The force constants are from frozen waves at 13 distinct wavevectors, on a superlattice that is at least 11 Å across.", "The electrons are smeared by 0.15 eV, which weakens any anomaly that comes from the Fermi surface.", "The sums over the modes are given whether or not the crystal survives to each temperature, and leave out anharmonicity, thermal expansion and the electrons' part.", "The sums also lack the part of the 4f electrons that are held in the core.", "The k-points can move a metal's low modes far: in our tests a denser mesh raised one by half in one metal, and made a large imaginary one real in another.", "An instability that the Fermi surface causes between the calculated wavevectors could be missed, as could a weak one to a uniform strain.", "The Debye temperature is that of a Debye spectrum with the same mean frequency, and can lie far from the usual one, which rests on the sound waves.", "The dispersion's lines are in the reciprocal axes of the conventional cell, and run from Γ up to the wave that doubles the primitive cell. A point with * is interpolated, which is least sure for the lowest branches, and can make a real mode imaginary.", "Wavevectors q are in the reciprocal axes of the conventional cell. After ≡ comes the shortest equivalent one.", "Our tests of these vibrations against measurement had no crystal with a partly filled 4f shell in the core.", "The remaining notes are on the crystal's structure and ground state.", "Er is calculated as trivalent, with its 4f electrons held in the core, so their moment and levels are left out. Its PAW file is pslibrary's, regenerated with an added f projector that was set by agreement with VASP."], "structure": {"cell": {"a": 3.899, "b": 20.847, "c": 3.918}, "sites": [["Er", "4i", 0, 0.1688, 0], ["Ni", "4j", 0, 0.3894, 0.5], ["Si", "4i", 0, 0.4436, 0], ["Si", "4j", 0, 0.0565, 0.5], ["Si", "4j", 0, 0.2822, 0.5]], "relaxed_in": "r²SCAN", "starting_structure": "a measured one from the Crystallography Open Database"}, "values": {"has_imaginary_modes": false, "highest_frequency_cm-1": 485, "optical_frequencies_at_gamma_cm-1": [80, 92, 93, 98, 106, 108, 111, 131, 133, 147, 150, 155, 219, 234, 240, 252, 281, 291, 368, 371, 374, 381, 385, 421, 451, 475, 483], "frequencies_at_zone_boundary_cm-1": {"q = (1, 0, 0) ≡ (0, 1, 0)": [53, 54, 60, 67, 90, 91, 94, 100, 108, 111, 133, 141, 147, 149, 164, 194, 220, 240, 252, 281, 317, 362, 371, 374, 383, 384, 421, 450, 476, 480], "q = (1/2, 1/2, 1/2)": [94, 100, 108, 110, 121, 122, 144, 145, 160, 164, 171, 184, 187, 191, 224, 232, 257, 257, 300, 304, 312, 320, 321, 324, 402, 404, 438, 439, 477, 478], "q = (1, 0, 1/2) ≡ (0, 1, 1/2)": [100, 105, 109, 113, 121, 124, 125, 134, 175, 188, 191, 198, 200, 200, 224, 236, 236, 246, 263, 285, 310, 347, 384, 390, 391, 396, 435, 448, 480, 480], "q = (0, 0, 1/2)": [101, 106, 110, 112, 118, 123, 129, 136, 163, 187, 191, 200, 202, 209, 222, 236, 237, 245, 264, 282, 309, 352, 380, 390, 391, 396, 436, 447, 479, 481], "q = (1/2, 1/2, 0)": [106, 106, 113, 113, 117, 122, 124, 132, 176, 179, 186, 195, 195, 198, 216, 228, 228, 242, 281, 314, 325, 328, 382, 382, 385, 400, 436, 437, 480, 481]}, "dispersion_cm-1": {"(ζ, 0, 0)": {"ζ = 0": [0, 0, 0, 80, 92, 93, 98, 106, 108, 111, 131, 133, 147, 150, 155, 219, 234, 240, 252, 281, 291, 368, 371, 374, 381, 385, 421, 451, 475, 483], "ζ = 1/2": [106, 106, 113, 113, 117, 122, 124, 132, 173, 185, 186, 192, 195, 198, 216, 228, 228, 243, 281, 314, 325, 328, 381, 382, 385, 400, 436, 437, 480, 481], "ζ = 1": [53, 54, 60, 67, 90, 91, 94, 100, 108, 111, 133, 141, 147, 149, 164, 194, 220, 240, 252, 281, 317, 362, 371, 374, 383, 384, 421, 450, 476, 480]}, "(0, ζ, 0)": {"ζ = 0": [0, 0, 0, 80, 92, 93, 98, 106, 108, 111, 131, 133, 147, 150, 155, 219, 234, 240, 252, 281, 291, 368, 371, 374, 381, 385, 421, 451, 475, 483], "ζ = 1/2": [30, 31, 54, 75, 83, 90, 99, 106, 106, 108, 132, 137, 147, 150, 158, 214, 219, 240, 252, 281, 306, 365, 371, 374, 382, 384, 421, 450, 476, 482], "ζ = 1": [53, 54, 60, 67, 90, 91, 94, 100, 108, 111, 133, 141, 147, 149, 164, 194, 220, 240, 252, 281, 317, 362, 371, 374, 383, 384, 421, 450, 476, 480]}, "(0, 0, ζ)": {"ζ = 0": [0, 0, 0, 80, 92, 93, 98, 106, 108, 111, 131, 133, 147, 150, 155, 219, 234, 240, 252, 281, 291, 368, 371, 374, 381, 385, 421, 451, 475, 483], "ζ = 1/4*": [69, 74, 94, 104, 107, 108, 119, 126, 151, 164, 166, 166, 172, 174, 182, 230, 231, 237, 257, 280, 297, 358, 378, 386, 387, 388, 429, 449, 477, 482], "ζ = 1/2": [101, 106, 110, 112, 118, 123, 129, 136, 163, 187, 191, 200, 202, 209, 222, 236, 237, 245, 264, 282, 309, 352, 380, 390, 391, 396, 436, 447, 479, 481]}}, "density_of_states": {"bin_width_cm-1": 25, "percent_of_modes": [0, 0, 1, 6, 15, 5, 10, 12, 4, 6, 3, 4, 4, 3, 5, 5, 3, 6, 0, 7]}, "mean_frequency_cm-1": 247, "mean_frequency_by_element_cm-1": {"Er": 115, "Ni": 226, "Si": 297}, "debye_temperature_of_the_mean_frequency_K": 473, "widest_gap_cm-1": 24, "branch_groups": [{"branches": 26, "range_cm-1": [0, 408], "kinetic_energy_percent": {"Si": 54, "Er": 23, "Ni": 22}}, {"branches": 2, "range_cm-1": [421, 451], "kinetic_energy_percent": {"Si": 94}}, {"branches": 2, "range_cm-1": [475, 485], "kinetic_energy_percent": {"Si": 97}}], "zero_point_energy_meV_per_atom": 45.9, "vibrational_free_energy_meV_per_atom": {"50 K": 46, "100 K": 43, "200 K": 31, "298 K": 8, "600 K": -100, "1000 K": -302}, "vibrational_entropy_J_per_K_mol_atoms": {"50 K": 1.6, "100 K": 6.9, "200 K": 17.6, "298 K": 25.7, "600 K": 41.9, "1000 K": 54.4}, "isochoric_heat_capacity_J_per_K_mol_atoms": {"50 K": 4.3, "100 K": 11.4, "200 K": 18.9, "298 K": 21.8, "600 K": 24.1, "1000 K": 24.6}, "isochoric_specific_heat_at_298_K_J_per_g_K": 0.351, "mean_on_site_force_constant_N_per_m": {"Er": 143, "Ni": 207, "Si": 169}, "rms_displacement_along_one_axis_at_298_K_Å": {"Er": 0.064, "Ni": 0.065, "Si": 0.077}, "rms_displacement_along_one_axis_at_0_K_Å": {"Er": 0.031, "Ni": 0.039, "Si": 0.05}, "rms_displacement_by_axis_at_298_K_Å": {"Er": {"a": 0.064, "b": 0.066, "c": 0.063}, "Ni": {"a": 0.068, "b": 0.059, "c": 0.069}, "Si": {"a": 0.081, "b": 0.062, "c": 0.087}}}, "ground_state": {"method": "r²SCAN", "program": "our DFT code", "energy_above_hull_meV_per_atom": 0, "magnetic_order_without_4f_moments": "none"}, "notes_on_the_results": {"notes": ["The zone's boundary is listed only where a wave doubles the cell. The softest mode there has 70% of its kinetic energy on Er and 28% on Si, and moves the atoms mostly along c. Si moves furthest."]}, "run_times": {"this_property": ["Our DFT code, r²SCAN single point, 46 runs: from 93 s (10 atoms, 768 k-points) to 16 min (20 atoms, 384 k-points) on 4 vCPUs, summing to 3.3 h.", "Our DFT code, r²SCAN single point, 25 runs: from 7 s (40 atoms, 192 k-points) to 12 s (80 atoms, 96 k-points) on one H100 GPU, summing to 4.0 min.", "Our DFT code, r²SCAN single point, 26 runs: from 82 s (40 atoms, 192 k-points) to 8.8 min (80 atoms, 96 k-points) on 16 vCPUs, summing to 97 min.", "phonopy, phonon spectrum and thermal properties from given force constants (10 atoms): 2 s on 4 vCPUs (Intel Xeon).", "phonopy, phonon density of states from given force constants (10 atoms): 2 s on 4 vCPUs (AMD EPYC).", "phonopy, phonon dispersion from given force constants (10 atoms): 1 s on 4 vCPUs (Intel Xeon).", "Together these used 39 vCPU-hours and 4.0 min of an H100."]}}